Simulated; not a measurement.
{"property": "adsorption energy", "adsorbate": "SiH(NMe2)3", "adsorbate_name": "tris(dimethylamino)silane", "adsorbate_formula": "C6H19N3Si", "surface": "bare TiN(100)", "series": ["Adsorption of the dimethylaminosilanes on bare TiN(100), changing the number of amino groups", "Adsorption of SiH(NMe2)3 on the metals, nitrides and oxides that meet in selective deposition, changing the surface"], "definition": "The energy of the slab with one adsorbate, less those of the relaxed clean slab and the free adsorbate, so that a negative one means binding. It has no zero-point, thermal or spin–orbit term.", "method": "Plane-wave PAW DFT, with a dipole correction and Gaussian smearing of 0.2 eV, extrapolated to none. r²SCAN+rVV10 relaxed the slabs at a cutoff of 570 eV with a shifted 2×2 mesh, and their energies are single points with a Γ-centred 3×3 mesh. rev-vdW-DF2 and vdW-DF2 each relaxed the lowest structure and its references again, with no search of its own (so a looser form may be lower in it) and with the slab scaled to its own lattice, at 510 eV (570 for vdW-DF2). The free adsorbate is in a box, at Γ with 0.01 eV of smearing, relaxed from a conformer that the learned potential OrbMol chose. The DFT code's cutoffs are the middle of a smooth edge, and its single points have its search for lower electronic states. The slab's runs have no spin.", "slab": "The slab was cut from the bulk crystal, with 4 atomic layers. The lowest 2 are held at the bulk's places. Its cell has 52 Ti and 52 N, and one adsorbate on one side, which is 0.86 per nm².", "search": "The learned potential PET-MAD with D3 and another learned potential proposed poses from 240 starts and 48 further moves. DFT took a few steps in 10 trials, and went on to relax 4. The search was for the whole molecule, and didn't look for its reactions, whose products may lie much lower. Starts were put in contact, so a barrier may lie between the gas and a structure here.", "known_errors": "Against 5 measured energies of small molecules on RuO₂, IrO₂ and TiN, r²SCAN+rVV10 failed our check. It missed them by 0.47 eV on average (41% of their mean), mostly binding too strongly. The other methods' errors in the energies were 31% in rev-vdW-DF2, 17% in vdW-DF2 and 36% in RPBE. None of those adsorbates had Si. Against the RPA on its own structures, on Cu, Ru, Mo and TiN, r²SCAN+rVV10 bound molecules more strongly by 0.42 eV on average (44%, in 38 cases), and atoms and radicals by 0.45 eV (12%, in 17). rev-vdW-DF2 did so by 21% and 13%. In 70 random cases, two searches that were at least as thorough as this one differed by over 0.05 eV in five (by up to 1.2 eV, or about 50%), and in a sixth only one of them found a minimum with the molecule whole. So a lower structure is missed in a few per cent or more. In 25 cases, 1.3 to 2 times the area moved the energy by 0.02 eV on average (1%), and 0.19 at most. On ten metallic faces two more held layers moved CO's and O's energies by 0.06 eV on average (2%), and by 0.13 at most. ", "adsorption_energy_eV": {"r²SCAN+rVV10": -1.38, "rev-vdW-DF2": -1.07, "vdW-DF2": -0.37}, "agreement": "The 3 functionals agree on the sign. They span 1.01 eV, or 73% of r²SCAN+rVV10's value.", "log10_of_the_desorption_rate_per_s": {"about": "Only an estimate, which takes the binding energy for the barrier. Its prefactor of 1e16 per second is assumed, and could be off by two or three powers of ten. Each 0.1 eV of error in the energy is about another, and r²SCAN+rVV10 mostly binds too strongly, so the true rate is probably higher, and may lie outside the range. A reaction may come first.", "150 °C": {"r²SCAN+rVV10": 0, "range_over_the_functionals": [0, 12]}, "300 °C": {"r²SCAN+rVV10": 4, "range_over_the_functionals": [4, 13]}}, "in_r²SCAN+rVV10": {"geometry": {"about": "A bond here is a distance within 0.4 Å of the sum of two covalent radii, or 0.3 Å with H.", "binding": "1 of its H is bonded to 1 Ti of the surface; 2 of its N are each bonded to 1 Ti of the surface; its Si is bonded to 1 N of the surface.", "bonds_to_the_surface": {"adsorbate H (which had bonds to 1 Si) to surface Ti (which had 5 N among its neighbours)": {"ang": [1.86], "bond_index_ICOBI": [0.27]}, "adsorbate N (which had bonds to 2 C and 1 Si) to surface Ti (which had 5 N among its neighbours)": {"ang": [2.29, 2.33], "bond_index_ICOBI": [0.33, 0.28]}, "adsorbate Si (which had bonds to 1 H and 3 N) to surface N (which had bonds to 5 Ti)": {"ang": [1.81], "bond_index_ICOBI": [0.75]}}, "height_of_its_lowest_Si_over_the_outermost_N_and_Ti_ang": 2.07, "its_most_changed_bonds_free_and_adsorbed_ang": {"Si–N": [[1.718, 1.968], [1.713, 1.824], [1.716, 1.753]], "Si–H": [[1.49, 1.659]], "C–N": [[1.447, 1.476], [1.448, 1.475], [1.449, 1.475], [1.446, 1.471]]}, "largest_move_in_the_slab_but_for_H_ang": {"N": 0.22}, "shortest_distance_to_its_periodic_images_ang": 4.46}, "parts_of_the_energy_eV": {"straining_the_slab": 0.58, "straining_the_adsorbate": 3.38, "between_its_periodic_images_without_the_slab": -0.01, "joining_the_two_in_those_shapes": -5.33}, "rVV10's_term_within_the_whole_eV": -0.96, "bader_charges_e": {"net_on_the_adsorbate's_atoms": 0.09, "at_its_closest_bonds_before_and_after": {"adsorbate H (which had bonds to 1 Si)": [-0.72, -0.66], "adsorbate Si (which had bonds to 1 H and 3 N)": [3.12, 3.1], "surface N (which had bonds to 5 Ti)": [-1.78, -2.06], "adsorbate N (which had bonds to 2 C and 1 Si)": [-1.53, -1.37]}}, "dipole_of_the_free_adsorbate_debye": 0.69, "work_function_clean_and_covered_eV": [2.78, 2.46], "d_band_centre_of_the_clean_site_from_the_fermi_level_eV": {"Ti": 0.83}, "other_relaxed_structures": [{"binding": "2 of its N are each bonded to 1 Ti of the surface.", "closest_bonds": ["adsorbate N (which had bonds to 2 C and 1 Si) to surface Ti (which had 5 N among its neighbours), 2.51 Å", "adsorbate N (which had bonds to 2 C and 1 Si) to surface Ti (which had 5 N among its neighbours), 2.52 Å"], "energy_from_the_same_zero_eV": -1.38}, {"binding": "1 of its N is bonded to 1 Ti of the surface; 1 of its H is bonded to 1 Ti of the surface.", "closest_bonds": ["adsorbate N (which had bonds to 2 C and 1 Si) to surface Ti (which had 5 N among its neighbours), 2.50 Å", "adsorbate H (which had bonds to 1 Si) to surface Ti (which had 5 N among its neighbours), 2.16 Å"], "energy_from_the_same_zero_eV": -1.32}], "structure": {"about": "In Å, from the slab's nearest atom, with z along the outward normal.", "cell_ang": [[10.77, 0.0, 0.0], [0.0, 10.77, 0.0], [0.0, 0.0, 27.0]], "adsorbate": ["Si 0.18 -0.24 1.78", "H 1.78 0.10 1.50", "C 1.97 -2.15 2.64", "N 0.64 -1.99 2.02", "C -0.20 -3.02 2.64", "H 1.90 -2.07 3.74", "H 2.67 -1.40 2.28", "H 2.36 -3.15 2.41", "H -1.12 -3.16 2.10", "H -0.42 -2.81 3.70", "H 0.35 -3.97 2.60", "C -2.64 -1.23 2.66", "N -1.77 -0.24 1.99", "C -2.24 1.06 2.53", "H -2.61 -2.19 2.16", "H -3.68 -0.88 2.60", "H -2.40 -1.38 3.72", "H -3.28 1.23 2.22", "H -1.64 1.89 2.16", "H -2.21 1.07 3.62", "C 0.00 0.34 4.50", "N 0.48 0.75 3.20", "C 1.55 1.72 3.32", "H -0.74 -0.45 4.41", "H -0.46 1.18 5.05", "H 0.82 -0.04 5.12", "H 2.42 1.31 3.86", "H 1.89 2.06 2.34", "H 1.20 2.59 3.89"], "nearest_atoms_of_the_slab": ["N 0.00 0.00 0.00", "Ti 2.17 0.39 -0.29", "Ti -2.12 -0.42 -0.26", "Ti 0.49 -2.21 -0.29", "N -1.62 -2.52 -0.23", "N 2.54 -1.70 -0.28", "N -2.47 1.66 -0.29", "N 1.69 2.47 -0.23", "Ti -0.39 2.14 -0.37", "N -4.12 -0.85 -0.21", "Ti -3.69 -2.93 -0.38", "Ti -1.22 -4.61 -0.38", "N 0.88 -4.19 -0.22", "Ti -4.55 1.23 -0.39", "Ti 2.96 -3.76 -0.39", "N 4.18 0.81 -0.21", "Ti 4.61 -1.27 -0.39", "N -0.80 4.12 -0.21", "Ti -2.88 3.71 -0.39", "Ti 3.76 2.88 -0.37", "N -4.94 3.30 -0.22", "N -3.29 -4.99 -0.22", "Ti 1.29 4.55 -0.38", "N 5.01 -3.34 -0.22", "N 3.36 -5.83 -0.22", "N 2.10 0.38 -2.36"]}}, "as_the_other_functionals_relaxed_it": {"rev-vdW-DF2": {"lattice_longer_by_percent": 0.1, "bond_from_its_H_to_Ti_ang": 1.87}, "vdW-DF2": {"lattice_longer_by_percent": 2.5, "binding": "1 of its H is bonded to 1 Ti of the surface; its Si is bonded to 1 N of the surface; 2 of its N are each bonded to 1 Ti of the surface.", "bond_from_its_H_to_Ti_ang": 1.9}}, "orbital_levels_from_the_vacuum_eV": {"about": "An empty level within 1.2 eV of the vacuum is left out.", "r²SCAN+rVV10": {"free_adsorbate": {"highest_filled": -4.91}}}, "runs_below": "They are those on the slab with its adsorbate, and any that ran out of memory. The references' had like inputs, and are left out with their warnings. The first steps were stopped after six on purpose, which the DFT code can call a failure.", "run_times": ["relaxations with a learned potential, and not DFT (133 atoms): 29 s on one shared H100.", "search for poses with the learned potential PET-MAD-S 1.6.0 and D3 (133 atoms): 1,471 s on 16 vCPUs (AMD EPYC).", "r²SCAN+rVV10 first steps from several poses in the DFT code, 3 runs (133 atoms): 684 to 1,755 s each on 8 vCPUs (AMD EPYC).", "r²SCAN+rVV10 relaxation, 3 runs (133 atoms): 153 to 333 s each on 8 vCPUs (AMD EPYC).", "r²SCAN+rVV10 single point, 5 runs (133 atoms): 206 to 494 s each on 16 vCPUs (AMD EPYC).", "run in the DFT code that needed more memory: 362 s on 8 vCPUs (AMD EPYC).", "rev-vdW-DF2 relaxation (133 atoms): 247 s on 8 vCPUs (AMD EPYC).", "rev-vdW-DF2 single point (133 atoms): 90 s on 16 vCPUs (AMD EPYC).", "vdW-DF2 relaxation (133 atoms): 475 s on 8 vCPUs (AMD EPYC).", "vdW-DF2 single point (133 atoms): 154 s on 16 vCPUs (AMD EPYC)."]}